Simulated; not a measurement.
{"step": "MoCl4* → MoCl3* + Cl*", "covered_by": "H*, 20 in the cell, or 14.8 a nm²", "face": "Mo₃Si(110)", "about": "Part of a network of reactions for the thermal atomic layer deposition of Mo3Si on itself. The slab was cut from the crystal at rev-vdW-DF2's lattice (a = 4.891 Å), and is 6.7 Å thick, with its lowest 44% of atoms held and Si outermost. In rev-vdW-DF2 it had the lowest surface energy of 15 endings of 5 low-index faces that aren't polar, each in its smallest cell, at chemical potentials midway between those of the film's equilibria with its two neighbouring solids. In rev-vdW-DF2's tests of this slab with Cl, CO and an adatom, a finer k-mesh than the energies' moved an energy of adsorption by up to 0.008 eV (0.5%), a wider cell (where the site was the same) by 0.005 eV (0.3%), and more held layers by 0.05 eV (3.1%), where the percentages are of those energies' mean size.", "method": "Plane-wave PAW DFT in our DFT code. rev-vdW-DF2 made the structures and vibrations, from starts that learned potentials proposed, and r²SCAN+rVV10, optB88-vdW and RPBE are single points on those structures. optB88-vdW is close kin to rev-vdW-DF2, so their agreement shows little. RPBE has no dispersion, so it binds large fragments too weakly, to the slab and to each other. A star marks what is adsorbed. Energies are electronic, with no zero-point energy unless they say so. PET-MAD ran with D3 dispersion. The slab is Mo48Si24, with its lowest 32 atoms held, in a cell of 1.35 nm² by 22.5 Å, with a dipole correction. Its k-mesh is 2×2 shifted for structures and 3×3 shifted for energies, which are extrapolated from a Gaussian smearing of 0.2 eV. Each energy had a search for lower electronic states. rev-vdW-DF2's also tested for a magnet, and the other methods have spin only where it found one. In a bond or a structure the slab's atoms are marked (s) and the layer's (l), and z is from the slab's highest atom under the layer alone. Atoms count as bonded within 1.22 times the sum of their covalent radii plus 0.1 Å, and hollows of different stacking aren't told apart. Wavenumbers are with the slab held still, so by the reduced mass the stretch of a bond to one of its atoms is too low, by up to about half where that atom is much the lighter. The layer is held still too, so the stretch of a heavy atom's bond to one of its light atoms can be several times too low. The layer's copies are spectators, and whatever the equation names is added to them. Every structure has that same count, which stay whole on the slab but are arranged anew, and its energy is taken against the layer alone, as its own search arranged it, which needn't be the lowest way. What is added can squeeze the spectators into the rest of a small cell, which can cost more than on a wide face at this coverage. Only a metal atom that is added, bare or in a complex, may bond to spectators, and not if one of its ligands is their like. Any other bond to one counts as another species, and so as another step. Whether such a layer would form, or last at a process's temperature, isn't tested here. Each reactant and product is at its lowest found, in a cell of its own with the whole layer. But MoCl4* was sought by landing the free molecule, so a lower form may lie behind a barrier. A path may pass through such a form, and the values still count from the given one.", "the_layer_alone_in_rev-vdW-DF2": {"copies_by_their_bonds": {"H to 1 Mo": 8, "H to 3 Mo": 7, "H to 1 Si": 4, "H to 1 Mo and 1 Si": 1}}, "search": "The learned potential PET-MAD began 18 scans and 40 guesses with the bonds half made, tried tops in 64 further arrangements of the spectators, and refined the lowest. DFT tried 4 of its lowest paths, and a lower one may exist. Moves between sites, of the spectators too, are taken to be faster than the step.", "known_errors": ["Against 15 barriers of small molecules on Ru, Rh, Ir and NiAl, derived from measurements (three are those of functionals that match molecular beams, one of them RPBE), the mean absolute error was 0.41 eV (46% of the mean size) in rev-vdW-DF2, 0.50 (55%) in r²SCAN+rVV10, 0.35 (39%) in optB88-vdW and 0.16 (18%) in RPBE. On average rev-vdW-DF2 put the 7 from the gas 0.56 eV (77%) too low, the 5 splittings on the surface 0.29 eV (31%) too low and the 3 recombinations 0.28 eV (22%) too high. In rev-vdW-DF2, 29 differences between them of over 0.2 eV (0.87 on average) were 58% off, and 86% had the right sign. So rev-vdW-DF2 missed our pass mark (0.2 eV and 25%, with differences under 50% off and 85% right in sign). RPBE met it. Trends between faces are barely tested. No measured case had a halogen, a precursor or a large ligand, or was on Mo or a silicide.", "In all 26 whole reactions that were checked against tabulated enthalpies (of metal halides, carbonyls and RuO₄), all four methods put the way from the gaseous precursor to the film too far uphill, by a mean 1.6 to 1.9 eV a molecule (47% to 57% of the mean size). Their spread doesn't show this error, and how it's shared among the steps is unknown.", "That check is of clean faces. Among spectators only two values were checked, water's binding among O on Ru and CO's barrier to burning among O on Rh (with 0.44 of a layer, against the measured 0.5), and the mean absolute error was 0.18 eV (20% of the mean size) in rev-vdW-DF2, 0.33 (37%) in r²SCAN+rVV10, 0.18 (21%) in optB88-vdW and 0.27 (30%) in RPBE. These are too few for a pass.", "A lower arrangement may exist. A fragment that is no step's reactant has seldom had such a start.", "Of 161 random states and tops on covered faces, a search twice as long from another seed found one lower by over 0.1 eV for 29 (18%), by 1.12 eV at most, and only a higher one for 25. It found one for 1 of the 2 that had none.", "In 14 random cases with no spin in the narrower cells, VASP's r²SCAN+rVV10 gave the saddles' heights over their two ends within 0.008 eV of this program's on average (1.0% of their mean size), and 0.04 eV at worst."], "outcome": "The top is a saddle that was converged on DFT's forces, with a negative curvature along its mode. DFT relaxations from its two sides gave the structures before and after it. Those could stop at 0.05 eV/Å, so either may be a shelf and no true minimum.", "top_above_the_reactants_eV": {"covered": {"rev-vdW-DF2": 0.46, "r²SCAN+rVV10": 0.59, "optB88-vdW": 0.58, "RPBE": 0.46, "range": "0.13 eV, 25% of their mean size (0.13 eV without RPBE)"}, "clean": {"rev-vdW-DF2": 0.12, "r²SCAN+rVV10": 0.12, "optB88-vdW": 0.17, "RPBE": 0.19}}, "top_above_the_free_molecule_eV": {"covered": {"rev-vdW-DF2": -2.5, "r²SCAN+rVV10": -2.47, "optB88-vdW": -2.36, "RPBE": -0.56, "range": "1.94 eV, 98% of their mean size (0.14 eV without RPBE)", "signs": "agree"}, "clean": {"rev-vdW-DF2": -3.16, "r²SCAN+rVV10": -2.86, "optB88-vdW": -3.04, "RPBE": -1.25}}, "rise_of_the_top_from_the_clean_face_eV": {"rev-vdW-DF2": 0.65, "r²SCAN+rVV10": 0.39, "optB88-vdW": 0.68, "RPBE": 0.7, "range": "0.31 eV, 51% of their mean size (0.29 eV without RPBE)", "signs": "agree"}, "entrance": "PET-MAD pressed the molecule through the layer onto the slab and lifted it off in several ways, and DFT relaxed only the highest point of the lowest one or two, with the height of its centre held and springs that keep its bonds from stretching far, which can raise it. A point whose layer then moved by over 0.8 Å is passed over, so the easiest way in may be lower. It lay 4.1 Å from the slab, and at -0.34 eV against the free molecule in rev-vdW-DF2. So no clear barrier over the gas was seen, but the potential may hide one further in. The layer moved by up to 0.6 Å in that relaxation, so a point further in may lie higher.", "rates": {"about": "By transition-state theory, at kT/h over the highest in free energy of the top and the two sides, with no tunnelling, diffusion or count of equivalent paths. Where two fragments meet, a constant is per site, and is to be multiplied by both coverages. The adsorbate's atoms vibrate harmonically on a rigid slab, with imaginary modes and those under 50 cm⁻¹ raised to that, which understates the entropy of what is loosely bound. They leave out the layer's own vibrations and the entropy of its arrangements. The products apart have no energy here, so no rise to them is counted.", "°C": [200, 300, 400], "forward": {"rev-vdW-DF2_zero_point_change_to_the_top_eV": -0.02, "rev-vdW-DF2_prefactor_over_the_top_at_300_°C_per_s": "3.8e+12", "log10_rate_constant_per_s": {"rev-vdW-DF2": [7.9, 8.7, 9.3], "r²SCAN+rVV10": [6.5, 7.6, 8.3], "optB88-vdW": [6.6, 7.6, 8.4], "RPBE": [7.8, 8.7, 9.3], "range": [1.4, 1.1, 1.0], "range_without_RPBE": [1.4, 1.1, 1.0]}}, "from_the_gas": {"about": "Of an ideal gas that is trapped at every collision, and then either leaves or takes this step, on 15 sites a nm². It assumes a free way to where the path begins, which may be a ready hole in the layer, so the real chance may be orders of magnitude lower.", "collisions_per_site_and_s_at_10_Pa": [5200.0, 4800.0, 4400.0], "log10_chance_per_collision_if_the_way_in_is_free": {"rev-vdW-DF2": [0.0, 0.0, 0.0], "r²SCAN+rVV10": [0.0, 0.0, 0.0], "optB88-vdW": [0.0, 0.0, 0.0], "RPBE": [-1.0, -1.8, -2.3], "range": [1.0, 1.8, 2.3], "range_without_RPBE": [0.0, 0.0, 0.0]}}}, "in_rev-vdW-DF2": {"apart": {"MoCl4*": "Mo to 3 Mo and 1 Si; Cl to 1 Mo (×3)"}, "along_the_path": {"before": {"eV_against_the_top_on_the_structures_mesh": -0.23, "parting_Mo1–Cl2_Å": 2.52, "bonded": "Mo to 4 Mo and 2 Si; Cl to 1 Si; Cl to 1 Mo (×2)"}, "top": {"eV_against_the_top_on_the_structures_mesh": 0.0, "parting_Mo1–Cl2_Å": 3.47, "bonded": "Mo to 4 Mo and 2 Si; Cl to 1 Si; Cl to 1 Mo (×2)"}, "after": {"eV_against_the_top_on_the_structures_mesh": -0.32, "parting_Mo1–Cl2_Å": 3.93, "bonded": "Mo to 4 Mo and 2 Si; Cl to 1 Mo and 1 Si; Cl to 1 Mo (×2)"}}, "at_the_top": {"bonds_to_the_slab_Å": {"Mo1–Si(s)": [2.4, 2.65], "Mo1–Mo(s)": [2.71, 2.72, 3.09, 3.37], "Cl2–Si(s)": [2.21], "Cl3–Mo(s)": [2.5], "Cl4–Mo(s)": [2.48]}, "own_bonds_Å": {"Mo1–Cl3": 2.47, "Mo1–Cl4": 2.53, "Mo1–Cl5": 2.4}, "bader_charge_e": -1.37, "bader_charges_e": {"Mo1": 0.82, "Cl2": -0.64, "Cl3": -0.51, "Cl4": -0.52, "Cl5": -0.52}, "work_function_eV": {"the_layer_alone": 5.22, "with_it": 5.46}, "wavenumbers_cm-1": "40 61 79 94 99 121 141 148 184 214 219 240 252 279 319", "to_the_nearest_spectators_Å": ["Cl2–H(l) 2.59", "Cl4–H(l) 2.74", "Cl2–H(l) 2.91"], "structure_Å": "Mo1 0.00 0.00 0.75; Cl2 -3.28 0.44 1.82; Cl3 -0.69 -2.10 1.85; Cl4 -0.43 2.35 1.57; Cl5 1.69 0.01 2.46; Mo(s) -0.42 0.44 -1.88; Mo(s) 1.56 -0.95 -1.75; Mo(s) -0.06 2.99 -0.80; Mo(s) -0.82 -2.19 -0.65; Si(s) 1.85 1.20 -0.21; Si(s) -2.49 -0.29 -0.11; H(l) -5.49 -0.13 0.59; H(l) -2.82 3.64 1.25; H(l) -3.74 2.16 -0.48"}}, "doubts": ["Some of these results are doubtful; see the notes after them."], "notes_on_the_results": {"doubts": ["In rev-vdW-DF2 1 of 5 starts of MoCl4* didn't stay as they were. The lowest of those became MoCl3* + Cl*, 0.47 eV above the given state, which may be short-lived.", "On PET-MAD 41 of 112 starts of MoCl4* on the clean face broke up, so it may split as it lands. Its state is only the lowest that stayed whole.", "On a rigid slab the saddle has no imaginary mode, so its lowest one is left out of the rates."]}, "run_times": ["a search for a fragment's layers with the learned potential PET-MAD (104 atoms): 1,509 s on 16 vCPUs (AMD EPYC).", "anneals by molecular dynamics, and relaxations with a learned potential, and not DFT (92 atoms): 93 s on one shared H100.", "relaxations with a learned potential, and not DFT (92 atoms): 1 s on one shared H100.", "rev-vdW-DF2 relaxation of a slab in our DFT code, 5 runs (92 atoms): 91 to 196 s each on 16 vCPUs (AMD EPYC, Intel Xeon).", "rev-vdW-DF2 single point on a slab in our DFT code, with a search for lower electronic states, 3 runs (92 to 97 atoms): 21 to 429 s each on 16 vCPUs (AMD EPYC, Intel Xeon).", "a search for a fragment's poses with the learned potential PET-MAD (77 atoms): 916 s on 16 vCPUs (AMD EPYC).", "a search for a step's saddles with the learned potential PET-MAD, 2 runs (77 to 97 atoms): 962 to 2,621 s each on 16 vCPUs (AMD EPYC, Intel Xeon).", "a search for a fragment's poses among spectators with the learned potential PET-MAD (97 atoms): 1,831 s on 16 vCPUs (Intel Xeon).", "rev-vdW-DF2 search for a saddle and its ends in our DFT code, with the learned potential PET-MAD choosing the steps (97 atoms): 1,660 s on 16 vCPUs (Intel Xeon).", "r²SCAN+rVV10 single point on a slab in our DFT code, with a search for lower electronic states, 2 runs (92 to 97 atoms): 191 to 420 s each on 16 vCPUs (AMD EPYC, Intel Xeon).", "optB88-vdW single point on a slab in our DFT code, with a search for lower electronic states, 2 runs (92 to 97 atoms): 77 to 154 s each on 16 vCPUs (AMD EPYC, Intel Xeon).", "RPBE single point on a slab in our DFT code, with a search for lower electronic states, 2 runs (92 to 97 atoms): 54 to 181 s each on 16 vCPUs (AMD EPYC, Intel Xeon).", "rev-vdW-DF2 force constants of an adsorbate by finite differences in our DFT code (97 atoms): 354 s on 16 vCPUs (AMD EPYC)."]}